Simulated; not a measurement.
{"formula": "Zr3C", "space_group": "R-3m", "property": "optical response and colour of a metal", "method": {"name": "r²SCAN", "program": "dft", "known_error": "In our tests on 21 metals, its reflectance near 633 nm missed the measured one by 4 percentage points in the median, but by 19 to 28 in copper, TiN and AuAl₂, and in an earlier test by 38 in VN."}, "notes": ["The spectrum is that of independent particles, without local fields or spin–orbit coupling. The free electrons' damping isn't calculated, but taken as 0.1 eV. The transitions between bands are smeared by 0.1 eV, and their lifetimes, which would smooth peaks and dips, are left out.", "A reflectance is a flat surface's at normal incidence, and the colour is that of its mirror reflection in daylight. They and ε are means over polarisations. The film is free-standing and has that mean ε, and the sunlight is AM1.5G. The sphere is far smaller than the wavelength, and a value for a range is a mean over photon energy. The dip is the lowest clear local minimum from 390 to 750 nm, and its place is only rough.", "The lowest plasmon is taken as the first energy at which ε₁ rises through zero with an ε₂ under 2, or under 5 if that zero is sharp. The strongest peak of energy loss can lie far higher. Over 8 eV ε₁ often grazes zero, so the plasmon can be many eV wide, and another zero could have counted. Its energy hasn't been tested against measurement."], "values": {"unscreened_plasma_energy_of_free_electrons_eV": 3.53, "polarisation_of_plasmon_and_onset": "none, as they are those of the mean ε", "lowest_plasmon_eV": 8.7, "interband_onset_eV": null, "reflectance_percent": {"450 nm": 43, "550 nm": 38, "633 nm": 38, "650 nm": 40}, "permittivity_at_633_nm": {"ε1": 1.6, "ε2": 9.0}, "dip_in_reflectance": {"wavelength_nm": 600, "reflectance_percent": 36}, "interband_ε2": {"0.5 eV": 75, "0.75 eV": 47, "1 eV": 27, "1.25 eV": 23, "1.5 eV": 16, "2 eV": 8.8, "3 eV": 15, "5 eV": 9.5}, "colour_CIELAB": {"L*": 68, "a*": 1, "b*": -6, "C*": 6}, "sunlight_absorbed_by_an_opaque_piece_percent": 47, "daylight_through_a_10_nm_film_percent": 39, "width_of_hyperbolic_range_eV": 0.0, "absorption_of_a_small_sphere_in_water_um2_per_um3": {"400 to 700 nm": 15, "700 to 1350 nm": 7.8}, "mean_interband_ε2_from_800_to_2500_nm": 35}, "structure": {"cell": {"a": 3.286, "c": 24.227}, "sites": [["Zr", "3a", 0, 0, 0], ["Zr", "6c", 0, 0, 0.2207], ["C", "3b", 0, 0, 0.5]], "relaxed_in": "r²SCAN", "starting_structure": "a calculated one from the Alexandria database"}, "ground_state": {"method": "r²SCAN", "program": "dft", "energy_above_hull_meV_per_atom": 82, "magnetic_order": "none"}, "notes_on_the_results": {"notes": ["The free electrons' plasma energy is 3.53 eV (3.5 across c and 3.6 along c). The mean ε₁ first rises through zero at 1.89 eV, but with an ε₂ of 9.3 that is too damped to count as a plasmon. The lowest zero that is sharp, or has little loss, is the plasmon at 8.70 eV.", "Up to 8 eV, the mean ε₂ of the transitions between bands has a local peak of 17 at 3.2 eV. It is already over 1 at 0.3 eV, the lowest energy that is looked at, so no onset is given. A clear window, in which it stays under 1 just above the plasmon, is looked for only where the plasmon lies under 5 eV.", "At 633 nm, by axis, ε is 3.1 + 8.6i across c and −1.5 + 9.8i along c. Depending on the polarisation, it reflects 34% across c and 45% along c, a contrast of 11 points.", "Between 0.5 and 5 eV, a small sphere of it in water absorbs with its most prominent peak at 1.87 eV, where its cross-section for each volume is 18 μm² per μm³ and ε is −3.4 + 10i for the polarisation that absorbs most. By 5 eV that cross-section has risen further, to 54. The sphere's plasmon needs ε₁ near −3.5 and a small ε₂.", "From 3.78 eV to 4.91 eV, ε₁ is negative for one polarisation and positive for another, and that is the widest of several such stretches. But to count as hyperbolic it has to be larger in size than ε₂ in both, and no such range is 0.05 eV wide. Within that stretch it comes nearest at 4.20 eV, where ε is −1.8 + 10i across c and 2.3 + 8.8i along c."]}, "run_times": {"this_property": ["r²SCAN single point with independent-particle optics (4 atoms, 1,024 k-points, 38 empty bands): 2.1 min on 4 vCPUs (AMD EPYC)."]}}